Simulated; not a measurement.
{"formula": "Cs2Sb", "space_group": "Pnma", "property": "orbital make-up of the electronic states", "method": {"name": "r²SCAN+rVV10, with Löwdin's projections of the states", "program": "our DFT code", "known_error": "In our tests on 61 crystals, our DFT code and VASP agreed within 0.05 eV on a centre and 1 point on a share nine times in ten, but another choice of orbitals often changes a share by 10 to 60% of itself, and typically moves a centre by 0.1 eV, or by 0.3 for an early metal's d and 0.7 for a metal's p."}, "notes": ["Our DFT code projects the states on free atoms' orbitals, made orthogonal by Löwdin's method, and our own script averages over energy, so counts and shares are approximate.", "A shell's centre is the mean energy of the middle 80% of its filled states, over all its element's atoms, and its marks are the means around their 10% and 90% points. Its count includes its share of the bonds, so a formally empty shell has one too.", "Energies are from the valence-band top, and states are counted down to −17 eV. A shell may have gaps between its marks, so its centre is a mean and needn't be a level. Weight in a distant band can pull a mark far out, and the centre too.", "The shares of the highest filled and the lowest empty state are means over any states that are degenerate with them. Those within 0.3 eV can differ, since a flatter band nearby can outweigh that state.", "The empty d shell of Cs isn't projected on, so the other atoms' shares take in part of that weight.", "These states are calculated without spin–orbit coupling, which would split Cs 5p and Sb 5p.", "The remaining notes are on the crystal's structure and ground state.", "Without spin–orbit coupling, a narrow gap in r²SCAN+rVV10 of a compound of Sb, Te, Hg or Tl can be too wide as well as too narrow."], "caution": "Some of these results are doubtful; see the notes after them.", "structure": {"cell": {"a": 16.051, "b": 6.346, "c": 11.129}, "sites": [["Cs", "4c", 0.0048, 0.25, 0.1727], ["Cs", "4c", 0.207, 0.25, 0.9123], ["Cs", "4c", 0.255, 0.25, 0.245], ["Cs", "4c", 0.4416, 0.25, 0.918], ["Sb", "4c", 0.1665, 0.25, 0.569], ["Sb", "4c", 0.347, 0.25, 0.5959]], "relaxed_in": "r²SCAN+rVV10", "starting_structure": "a measured one from the Crystallography Open Database"}, "values": {"filled_shells": {"Cs 5p": {"electrons_per_atom": 6.0, "centre_eV": -10.03, "lower_mark_eV": -10.6, "upper_mark_eV": -9.3}, "Sb 5s": {"electrons_per_atom": 1.8, "centre_eV": -7.87, "lower_mark_eV": -9.8, "upper_mark_eV": -7.0}, "Sb 5p": {"electrons_per_atom": 4.4, "centre_eV": -1.06, "lower_mark_eV": -2.9, "upper_mark_eV": -0.1}}, "shares_within_0.3_eV_of_the_valence_band_top_percent": {"Sb 5p": 82, "the rest": 18}, "shares_within_0.3_eV_of_the_conduction_band_bottom_percent": {"Sb 5p": 27, "Sb 5s": 15, "the rest": 59}, "shares_of_the_highest_filled_state_percent": {"Sb 5p": 86, "the rest": 14}, "shares_of_the_lowest_empty_state_percent": {"Sb 5p": 18, "Sb 5s": 17, "the rest": 65}}, "ground_state": {"method": "r²SCAN+rVV10", "program": "our DFT code", "energy_above_hull_meV_per_atom": 0, "magnetic_order": "none"}, "notes_on_the_results": {"notes": ["The highest energy at which Cs 5p holds most of the states is −9.08 eV, with no empty range between that and the next filled states.", "The rest of the states lies in shells that aren't named, such as most elements' outer s, or in no orbital, as between the atoms. At the conduction-band bottom it is so large that the named shells are a poor description. Most metals' empty p shells aren't projected on, so their neighbours' counts and shares take in part of that weight.", "The remaining notes are on the crystal's structure and ground state.", "Learned potentials relaxed some other structures of this formula and put them higher, and DFT didn't calculate them, so one may still be lower."]}, "run_times": {"this_property": ["Our DFT code, r²SCAN+rVV10 single point with density of states (24 atoms, 45 k-points, 180-point k-mesh for the density of states): 2.0 min on 16 vCPUs (AMD EPYC)."]}}